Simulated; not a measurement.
{"formula": "MnPt6Cu", "space_group": "Fm-3m", "property": "altermagnetism and spin splitting", "method": {"name": "r²SCAN", "program": "dft", "known_error": "Its classing of a given order agreed with a second analysis for all 137 antiferromagnets in our tests, so it is as sure as the calculated order and structure."}, "notes": ["The values leave out spin–orbit coupling.", "The remaining notes are on the crystal's structure and ground state.", "A non-collinear magnetic order, of which none was calculated, may be lower.", "r²SCAN can give a metal moments that are too large, or that the real one lacks, and can choose the wrong order."], "caution": "The crystal's structure or ground state is in some doubt; see the notes after the results.", "structure": {"cell": {"a": 7.778}, "sites": [["Mn", "4a", 0, 0, 0], ["Pt", "24d", 0, 0.25, 0.25], ["Cu", "4b", 0.5, 0.5, 0.5]], "relaxed_in": "r²SCAN", "starting_structure": "a calculated one from the Materials Project"}, "values": {"is_altermagnet": false, "largest_spin_moment_within_a_sphere_μB": 4.07}, "ground_state": {"method": "r²SCAN", "program": "dft", "energy_above_hull_meV_per_atom": 15, "magnetic_order": "antiferromagnetic"}, "notes_on_the_results": {"notes": ["In the calculated order, spins are opposed in 2/3 of the Mn–Mn pairs at 5.50 Å and in none at 7.78 Å. The real crystal's pattern can be another.", "It isn't an altermagnet, since a translation takes one spin's atoms to the other's, which makes the two spins' bands the same at every k-point. None of the orders that were searched is one.", "The remaining notes are on the crystal's structure and ground state.", "Another structure of this formula, one from Alexandria in space group P4/mmm, lies 14 meV per atom below the crystal."]}}